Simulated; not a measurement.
{"formula": "UO2", "space_group": "Fm-3m", "property": "orbital make-up of the electronic states", "method": {"name": "r²SCAN+U (U = 1 eV on uranium), with Löwdin's projections of the states", "program": "dft", "known_error": "We haven't tested it with a U on an f shell, and without a U another choice of orbitals often changes a share by 10 to 60% of itself, and typically moves a centre by 0.1 eV, or by 0.3 for an early metal's d and 0.7 for a metal's p."}, "notes": ["The DFT code projects the states on free atoms' orbitals, made orthogonal by Löwdin's method, and our own script averages over energy, so counts and shares are approximate.", "A shell's centre is the mean energy of the middle 80% of its filled states, over all its element's atoms, and its marks are the means around their 10% and 90% points. Its count includes its share of the bonds, so a formally empty shell has one too.", "What a shell has below the lowest energy that is counted, as in the 2s bands of N, O and F, is left out, so its count can be short.", "Energies are from the valence-band top, and states are counted down to −12 eV. A shell may have gaps between its marks, so its centre is a mean and needn't be a level. Weight in a distant band can pull a mark far out, and the centre too.", "The U lowers the filled states of the shell that it acts on and raises the empty ones, so these figures depend on its size.", "In reality the 5f states of U are much changed by spin–orbit coupling and by correlation, which are left out, so their figures are only a rough guide.", "The shares of the highest filled and the lowest empty state are means over any states that are degenerate with them. Those within 0.3 eV can differ, since a flatter band nearby can outweigh that state.", "The rest of the states lies in shells that aren't named, such as most elements' outer s, or in no orbital, as between the atoms. Most metals' empty p shells aren't projected on, so their neighbours' counts and shares take in part of that weight.", "The d shell of U is wide enough to take in part of the neighbours' states, so its weight in the filled states can be too high.", "The remaining notes are on the crystal's structure and ground state.", "A real form can lie above another if it is made at high pressure or temperature. DFT can also misrank two forms, as r²SCAN puts rutile above anatase, and hcp Co above bcc.", "The ground state's moments on uranium are the spins alone, without the orbital moments that spin–orbit coupling brings. The real moments on uranium, and their order, may be quite different, or they may vanish.", "In our tests on UO₂, CeO₂ and CeF₃, the gap in r²SCAN+U was about 1 to 3 eV too narrow (against the measured gaps in Chen and Kaltsoyannis, J. Phys. Chem. C 126, 11426, 2022; Lukens et al., Chemical Science, 2023; and Itoh et al., Journal of Luminescence, 2009).", "r²SCAN+U can choose the wrong magnetic order, or give one to a crystal that really has none."], "caution": "The crystal's structure or ground state is in some doubt; see the notes after the results.", "values": {"filled_shells": {"U 6d": {"electrons_per_atom": 1.4, "centre_eV": -5.13, "lower_mark_eV": -6.1, "upper_mark_eV": -3.6}, "U 5f": {"electrons_per_atom": 2.7, "centre_eV": -1.18, "lower_mark_eV": -4.2, "upper_mark_eV": -0.1}, "O 2p": {"electrons_per_atom": 4.7, "centre_eV": -4.19, "lower_mark_eV": -5.8, "upper_mark_eV": -2.9}}, "shares_within_0.3_eV_of_the_valence_band_top_percent": {"U 5f": 89, "O 2p": 9, "U 6d": 1, "the rest": 1}, "shares_within_0.3_eV_of_the_conduction_band_bottom_percent": {"U 5f": 93, "U 6d": 3, "O 2p": 2, "the rest": 1}, "shares_of_the_highest_filled_state_percent": {"U 5f": 82, "O 2p": 16, "the rest": 2}, "shares_of_the_lowest_empty_state_percent": {"U 5f": 98, "O 2p": 1, "the rest": 1}}, "structure": {"cell": {"a": 5.486}, "sites": [["U", "4a", 0, 0, 0], ["O", "8c", 0.25, 0.25, 0.25]], "relaxed_in": "r²SCAN+U (U = 1 eV on uranium)", "starting_structure": "a measured one from the Crystallography Open Database"}, "ground_state": {"method": "r²SCAN+U", "program": "dft", "energy_above_hull_meV_per_atom": 14, "magnetic_order": "antiferromagnetic"}, "notes_on_the_results": {"notes": ["The remaining notes are on the crystal's structure and ground state.", "The crystal lies 14 meV per atom above another structure of this formula, one from our own calculations in space group Cmce.", "An order of the f orbitals strains the crystal by up to 2.7% and shifts atoms by up to 0.01 Å, which is averaged out in the structure that is given.", "The electrons with a U may settle in several states, and this is the lowest that a search found in this cell. An order of f orbitals can distort a crystal far more here than it really does."]}, "run_times": {"this_property": ["r²SCAN+U single point with density of states (6 atoms, 256 k-points, 2,601-point k-mesh for the density of states, spin-polarised): 17 s on 16 vCPUs (AMD EPYC)."]}}